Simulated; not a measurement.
{"formula": "TiTaMo2", "space_group": "Fm-3m", "property": "Bader charges", "method": {"name": "r²SCAN, with Bader's analysis of the density", "program": "our DFT code", "known_error": "In our tests on over 100 crystals, our DFT code's and VASP's mean charges of an element differed by 0.01 e in the median, and by about 0.3 e at most, in perchlorates, where our DFT code's match a calculation with all the electrons."}, "notes": ["A Bader charge is not an oxidation state: in a salt it's usually smaller, and in an alloy it also counts how the atoms share the space.", "Our own script averages the atoms' charges, and gives any maximum of the density on a bond between two like atoms of a non-metal or metalloid to those atoms.", "Electrons between the atoms, as in an electride, count as an atom's unless the density has a maximum there.", "The values leave out spin–orbit coupling."], "structure": {"cell": {"a": 6.374}, "sites": [["Ti", "4a", 0, 0, 0], ["Ta", "4b", 0.5, 0.5, 0.5], ["Mo", "8c", 0.25, 0.25, 0.25]], "relaxed_in": "r²SCAN", "starting_structure": "a calculated one from the Alexandria database"}, "values": {"mean_charges_e": {"Ti": 1.19, "Ta": 0.32, "Mo": -0.76}, "mean_basin_volumes_Å3": {"Ti": 10.1, "Ta": 16.4, "Mo": 19.1}}, "ground_state": {"method": "r²SCAN", "program": "our DFT code", "energy_above_hull_meV_per_atom": 56, "magnetic_order": "none"}, "run_times": {"this_property": ["Our DFT code, r²SCAN single point with Bader charges (4 atoms, 15×15×15 k-mesh): 12 s on 4 vCPUs (AMD EPYC)."]}}